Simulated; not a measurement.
{"formula": "LiBeN2H5F4", "space_group": "Pna2_1", "property": "electric field gradients and quadrupole couplings", "method": {"name": "r²SCAN", "program": "dft", "known_error": "In our tests on 74 crystals, 83 quadrupole couplings of various elements lay typically 10% from the measured ones, and within 25% four times in five, though small ones can be far off."}, "notes": ["The gradients are for atoms at rest. Vzz is the tensor's principal value of largest size. A coupling is the size of eQVzz/h, for the isotope's tabulated quadrupole moment Q (Stone, IAEA, INDC(NDS)-0833, 2021). A site's number counts its element's sites in the structure's order.", "Our tests had no ²H, and no ¹⁴N in a molecule. Where water or a CH₃, NH₃ or NH₄ group turns, a measured coupling is an average, and can be far smaller.", "The remaining notes are on the crystal's structure and ground state.", "The gap in r²SCAN is typically 20 to 30% too narrow, by our tests."], "caution": "Some of these results are doubtful; see the notes after them.", "structure": {"cell": {"a": 9.789, "b": 8.807, "c": 5.046}, "sites": [["Li", "4a", 0.1817, 0.0635, 0], ["Be", "4a", 0.158, 0.8712, 0.4995], ["N", "4a", 0.0222, 0.5868, 0.9861], ["N", "4a", 0.0562, 0.275, 0.4916], ["H", "4a", 0.0099, 0.5397, 0.8009], ["H", "4a", 0.0265, 0.1986, 0.349], ["H", "4a", 0.0463, 0.2265, 0.6766], ["H", "4a", 0.122, 0.6174, 0.0039], ["H", "4a", 0.1575, 0.3009, 0.4593], ["F", "4a", -0.0025, 0.8587, 0.4821], ["F", "4a", 0.195, 0.8868, 0.8003], ["F", "4a", 0.2029, 0.015, 0.3496], ["F", "4a", 0.2215, 0.7274, 0.3803]], "relaxed_in": "r²SCAN", "starting_structure": "a measured one from the Crystallography Open Database"}, "values": {"sites": {"Li": {"Vzz_1e21_V_per_m2": 0.079, "asymmetry": 0.95, "isotope": "7Li", "quadrupole_coupling_size_MHz": 0.076, "highest_NQR_line_MHz": 0.043}, "Be": {"Vzz_1e21_V_per_m2": -0.131, "asymmetry": 0.9, "isotope": "9Be", "quadrupole_coupling_size_MHz": 0.168, "highest_NQR_line_MHz": 0.095}, "N1": {"Vzz_1e21_V_per_m2": 12.0, "asymmetry": 0.93, "Vzz_axis": "towards a neighbouring N", "isotope": "14N", "quadrupole_coupling_size_MHz": 5.95, "highest_NQR_line_MHz": 5.85}, "N2": {"Vzz_1e21_V_per_m2": 5.36, "asymmetry": 0.06, "Vzz_axis": "towards a neighbouring N", "isotope": "14N", "quadrupole_coupling_size_MHz": 2.65, "highest_NQR_line_MHz": 2.02}, "H1": {"Vzz_1e21_V_per_m2": 2.77, "asymmetry": 0.22, "isotope": "2H", "quadrupole_coupling_size_MHz": 0.191, "highest_NQR_line_MHz": 0.154}, "H2": {"Vzz_1e21_V_per_m2": 2.92, "asymmetry": 0.05, "isotope": "2H", "quadrupole_coupling_size_MHz": 0.202, "highest_NQR_line_MHz": 0.154}, "H3": {"Vzz_1e21_V_per_m2": 2.67, "asymmetry": 0.07, "isotope": "2H", "quadrupole_coupling_size_MHz": 0.185, "highest_NQR_line_MHz": 0.142}, "H4": {"Vzz_1e21_V_per_m2": 3.37, "asymmetry": 0.16, "isotope": "2H", "quadrupole_coupling_size_MHz": 0.233, "highest_NQR_line_MHz": 0.184}, "H5": {"Vzz_1e21_V_per_m2": 2.75, "asymmetry": 0.07, "isotope": "2H", "quadrupole_coupling_size_MHz": 0.19, "highest_NQR_line_MHz": 0.146}, "F1": {"Vzz_1e21_V_per_m2": 5.14, "asymmetry": 0.55}, "F2": {"Vzz_1e21_V_per_m2": 5.37, "asymmetry": 0.26}, "F3": {"Vzz_1e21_V_per_m2": 5.58, "asymmetry": 0.2}, "F4": {"Vzz_1e21_V_per_m2": 5.95, "asymmetry": 0.21}}}, "ground_state": {"method": "r²SCAN", "program": "dft", "energy_above_hull_meV_per_atom": 107, "magnetic_order": "none"}, "notes_on_the_results": {"notes": ["By Löwdin's projections, N1's p orbital along the axis of Vzz holds 0.97 electrons, and the two across it 1.56 each on average; N2's p orbital along the axis of Vzz holds 1.14 electrons, and the two across it 1.41 each on average. These counts move charge from anions to cations, so they compare only between sites with like neighbours, and to about 0.03 electron. In our tests such counts followed large changes of a gradient, but not always those of about 10%.", "Where the asymmetry is near 1, Vzz's sign and axis say little."]}, "run_times": {"this_property": ["r²SCAN single point with electric field gradients (52 atoms, 90 k-points): 18 s on 16 vCPUs (AMD EPYC).", "r²SCAN single point (52 atoms, 90 k-points): 20 s on 16 vCPUs (AMD EPYC).", "Together these used 10 vCPU-minutes."]}}